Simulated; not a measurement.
{"formula": "Ba3Ga2As4", "space_group": "C2/m", "property": "Bader charges", "method": {"name": "r²SCAN+rVV10, with Bader's analysis of the density", "program": "our DFT code", "known_error": "In our tests on over 100 crystals, our DFT code's and VASP's mean charges of an element differed by 0.01 e in the median, and by about 0.3 e at most, in perchlorates, where our DFT code's match a calculation with all the electrons."}, "notes": ["Sites are numbered by element in the order of the structure's list, and are given only where an element's atoms differ by 0.05 e or more.", "A Bader charge is not an oxidation state: in a salt it's usually smaller, and in an alloy it also counts how the atoms share the space.", "Our own script averages the atoms' charges, and gives any maximum of the density on a bond between two like atoms of a non-metal or metalloid to those atoms.", "Electrons between the atoms, as in an electride, count as an atom's unless the density has a maximum there."], "caution": "The crystal's structure or ground state is in some doubt; see the notes after the results.", "structure": {"cell": {"a": 14.743, "b": 4.333, "c": 9.735, "beta": 122.87}, "sites": [["Ba", "2a", 0, 0, 0], ["Ba", "4i", 0.3725, 0, 0.2729], ["Ga", "4i", 0.3115, 0, 0.6543], ["As", "4i", 0.1143, 0, 0.412], ["As", "4i", 0.3149, 0, 0.9037]], "relaxed_in": "r²SCAN+rVV10", "starting_structure": "a calculated one from the Alexandria database"}, "values": {"mean_charges_e": {"Ba": 1.32, "Ga": 0.58, "As": -1.28}, "charges_of_unlike_sites_e": {"As1": -1.19, "As2": -1.37}, "mean_basin_volumes_Å3": {"Ba": 28.5, "Ga": 17.8, "As": 35.1}}, "ground_state": {"method": "r²SCAN+rVV10", "program": "our DFT code", "energy_above_hull_meV_per_atom": 61, "magnetic_order": "none"}, "notes_on_the_results": {"notes": ["The remaining notes are on the crystal's structure and ground state.", "Another structure of this formula, one built by analogy with a form of Sr₃Ga₂As₄, in space group C2/c, lies 49 meV per atom below the crystal.", "The ground state's bands, in r²SCAN+rVV10, touch or overlap only slightly, and that functional can close a real gap."]}, "run_times": {"this_property": ["Our DFT code, r²SCAN+rVV10 single point with Bader charges (9 atoms, 375 k-points): 18 s on 16 vCPUs (AMD EPYC)."]}}